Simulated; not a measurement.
{"formula": "SrAg2O2", "space_group": "I4_1/amd", "property": "refractive index and optical absorption", "method": {"name": "r²SCAN by independent particles, moved to HSE06's gap, without excitons, local fields, phonons or spin–orbit coupling", "program": "dft", "known_error": "In our tests on 54 crystals with direct gaps over 1.2 eV, it missed the refractive index measured below the gap by 3% on average, while Abbe numbers were about a quarter too high, and absorption near the edge was often only half the measured."}, "notes": ["The onsets share the error of HSE06's gap. In our tests on 80 compounds of Cu or Ag, HSE06 missed the measured gap by 0.35 eV on average, and was usually too narrow.", "The remaining notes are on the crystal's structure and ground state.", "r²SCAN puts Cu's and Ag's filled d levels too high, so such a compound's gap is typically 0.8 to 1.5 eV too narrow, and can close."], "values": {"refractive_index_at_long_wavelengths": 2.26, "electronic_permittivity": 5.11, "refractive_index_at_589_nm": 2.39, "refractive_index_at_589_nm_by_polarisation": {"across c": 2.41, "along c": 2.33}, "birefringence_at_long_wavelengths": 0.036, "birefringence_at_589_nm": 0.076, "abbe_number": null, "onset_of_direct_absorption_at_1_per_μm_eV": 3.23, "onset_above_band_gap_eV": 0.57, "onset_of_direct_absorption_at_10_per_μm_eV": 3.52, "direct_absorption_at_589_nm_per_μm": 0, "efficiency_of_an_ideal_solar_cell_0.5_μm_thick_by_direct_absorption_percent": 2.3}, "structure": {"origin_choice": 2, "cell": {"a": 5.613, "c": 10.59}, "sites": [["Ag", "8c", 0, 0, 0], ["Sr", "4b", 0, 0.25, 0.375], ["O", "8e", 0, 0.25, 0.1464]], "relaxed_in": "r²SCAN", "starting_structure": "a calculated one from the Open Quantum Materials Database"}, "ground_state": {"method": "r²SCAN", "program": "dft", "energy_above_hull_meV_per_atom": 49, "magnetic_order": "none"}, "notes_on_the_results": {"notes": ["Every transition is moved up by 0.87 eV, which makes the least direct gap 2.66 eV, as in HSE06. That is also its band gap.", "The transition across r²SCAN's least direct gap, at Γ, is forbidden or nearly so: its Kane energy 2|p|²/m is under 0.01 eV. The first transition at that point whose mean Kane energy is 1 eV or more lies 0.56 eV higher.", "Direct absorption that is under 1 per μm, but can still matter in a thick piece, begins at the least direct gap of 2.66 eV.", "Some polarisation reaches 1 per μm at 3.22 eV, and at 3.66 eV all of them do, a spread of 0.44 eV. By axis, it is first reached at 3.22 eV across c and 3.66 eV along c.", "Up to 10 eV, the mean ε₂, smoothed by 0.1 eV, has peaks of 5.5 at 4.7 eV and 6.6 at 5.8 eV.", "The mean index rises by 0.1110 from 656 to 486 nm, for an Abbe number of 12.5, which doesn't count, since the crystal absorbs at or near those wavelengths.", "Sunlight (AM1.5G) offers 4.4 mA/cm² above the band gap of 2.66 eV, of which a film 500 nm thick on a mirror, with no reflection at its front, absorbs 1.1. With only the radiative loss of a perfect absorber with that gap, a film's efficiency would be 2.3%."]}, "run_times": {"this_property": ["HSE06 single point with band energies (10 atoms, 75 k-points, bands at 4 k-points): 16 s on 16 vCPUs (Intel Xeon).", "r²SCAN single point with independent-particle optics (10 atoms, 5×5×5 k-mesh, 105 bands, k·p interpolation between the k-points): 47 s on 4 vCPUs (AMD EPYC).", "r²SCAN single point with independent-particle optics (10 atoms, 5×5×5 k-mesh, 1 k-point for the optics, 26 empty bands): 10 s on 4 vCPUs (AMD EPYC).", "Together these used 8.1 vCPU-minutes."]}}